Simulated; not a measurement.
{"formula": "Ca3CoIrO6", "space_group": "C2/c", "property": "lattice thermal conductivity", "of": {"temperature_K": 600}, "method": {"name": "the phonons' Boltzmann equation with three-phonon, four-phonon and isotope scattering but none by spins, and wave-like tunnelling between branches, on forces from r²SCAN+U", "program": "The DFT code, phono3py 4.13 and FourPhonon 1.3, with our own scripts for the force constants", "known_error": "In our tests near 300 K, some in PBEsol, crystals that were too anharmonic for this method or had imaginary modes came out at 0.3 to 4 times the measured value."}, "notes": ["Co and Ir are ordered here on sites with like surroundings, over which a real sample may mix them at random. The conductivity is the ordered model's. Scattering by disorder is left out, so the disordered alloy's may be several times lower, above all where it mixes unlike masses.", "Wavevectors q are in the reciprocal axes of the conventional cell.", "The values leave out spin–orbit coupling.", "The remaining notes are on the crystal's structure and ground state.", "With spin–orbit coupling a gap in r²SCAN+U is usually too narrow, so it needn't be nearer the real one than the gap without.", "The magnetic orders were compared without spin–orbit coupling, which is strong on Ir, and can change which is lowest.", "r²SCAN+U can choose the wrong magnetic order, or give one to a crystal that really has none.", "With a U, an order of the d orbitals can distort a crystal far more than it really does."], "caution": "Some of these results are doubtful; see the notes after them.", "values": {}, "structure": {"cell": {"a": 9.066, "b": 9.193, "c": 6.356, "beta": 91.8}, "sites": [["Ca", "4e", 0, 0.1115, 0.25], ["Ca", "8f", 0.1822, 0.4302, 0.3834], ["Co", "4e", 0, 0.7429, 0.25], ["Ir", "4c", 0.25, 0.25, 0], ["O", "8f", 0.0539, 0.3524, 0.0366], ["O", "8f", 0.1231, 0.0822, 0.91], ["O", "8f", 0.2331, 0.3208, 0.7044]], "relaxed_in": "r²SCAN+U (U = 2.3 eV on Co)", "starting_structure": "a calculated one from the Materials Cloud three-dimensional crystals database, as copied in the data set Massive Atomic Diversity"}, "ground_state": {"method": "r²SCAN+U", "program": "dft", "energy_above_hull_meV_per_atom": 28, "magnetic_order": "antiferromagnetic", "kind_of_order_is_decided_in_this_method": false}, "notes_on_the_results": {"notes": ["The conductivity isn't settled, since at 600 K the calculated widths of its phonons are on average 27.3% of their frequencies, counting none as over 100%, and we trust this perturbation theory only up to 8%. Without four-phonon scattering, whose calculated rates are unsure once they are so high, the mean width would be 8.6%. The fitted force constants give no imaginary phonon.", "The solution itself came to 1.01 W/(m K), as a mean over directions. That and the figures below may be far off, and count as no values. In our tests, crystals that were too anharmonic mostly came out at 0.4 to 0.9 times their measured conductivities, but CuI at 4 times. The force constants were fitted to the forces in 36 randomly displaced supercells, with Born charges found by perturbation theory with PBEsol+U, on the crystal as relaxed in that, with a U of 3.32 eV on Co and 2.5 eV on Ir.", "By direction, the solution came to 1.11 W/(m K) along a, 0.88 along b and 1.04 along c, and its principal values are 0.84, 0.88 and 1.32. The lowest lies 40° from c.", "The forces are those of the antiferromagnetic state that was calculated, at 0 K. Its spins or orbitals then have less symmetry than the crystal, so the fit averages the force constants over their domains, and misses the harmonic forces by 8.5%. Heat that the spins carry is left out, and so is their scattering of phonons. That scattering would lower the lattice's part, above all where the spins are disordered. In our test at 300 K, MnF₂, MnO and MnTe, and NiO and Fe₂O₃ with a U, came out at 0.7 to 1.4 times their measured conductivities, but Cr₂O₃ at 3.4 times.", "The heat capacity is 3.26 MJ/(m³ K). In displacements as large as classical thermal motion's, the cubic forces are 22% of the harmonic ones. The strongest bonds set that figure, which says little of a loosely held atom. Over all the modes, most of which carry little heat, the phonons' widths are on average 27.3% of their frequencies, and would be 8.6% without four-phonon scattering. Four-phonon collisions make 31% of the scattering of those that carry the heat.", "Half of the heat is carried by phonons below 66 cm⁻¹, and nine tenths below 608, in a spectrum that reaches 669 and whose widest gap runs from 484 to 549. Half is carried by free paths of over 2.8 nm, in modes that hold 0.62% of the heat capacity. Half is carried by phonons that are faster than 2.9 km/s, and half by those that live longer than 0.97 ps. These medians follow whichever modes still carry the heat, so more scattering can raise them.", "By frequency, in steps of 100 cm⁻¹ from zero, the shares of the heat are 71, 5, 4, 4, 2, 3 and 11%. By branch, counted from the lowest at each wavevector, the first 6 carry 20, 28, 21, 2, 1 and 1%, and the other 60 together 27%.", "These are the 8 modes with the largest shares of the heat on this mesh of 250 wavevectors, each with its number of equivalent wavevectors, its frequency, speed and lifetime, and their joint share: branch 3 at q = (1/5, 0, 0), ×2, 41 cm⁻¹, 5.7 km/s, 2.7 ps, 3.7%; branch 2 at q = (1/5, 0, 0), ×2, 26 cm⁻¹, 3.6 km/s, 6.6 ps, 3.6%; branch 2 at q = (1/5, 1/5, 0), ×4, 38 cm⁻¹, 3.5 km/s, 3.5 ps, 3.4%; branch 2 at q = (0, 0, 1/5), ×2, 39 cm⁻¹, 3.6 km/s, 3.7 ps, 3.2%; branch 3 at q = (0, 1/5, 0), ×2, 38 cm⁻¹, 5.1 km/s, 2.7 ps, 2.8%; branch 1 at q = (0, 1/5, 0), ×2, 24 cm⁻¹, 3.2 km/s, 5.8 ps, 2.4%; branch 2 at q = (0, 1/5, 1/5), ×4, 46 cm⁻¹, 3.5 km/s, 1.8 ps, 2.2%; branch 1 at q = (1/5, 1/5, 0), ×4, 33 cm⁻¹, 3.0 km/s, 3.1 ps, 2.1%. The modes nearest Γ also stand for the longer waves that the mesh misses, so their shares, and those of the lowest frequencies, depend on the mesh. The four-phonon rates are sampled at random, so the lifetime and share of a mode that is scattered mostly that way can be far off.", "It would be 31% higher without four-phonon scattering, the same with one isotope of each element, and the same by relaxation times, which treat every collision as resisting the flow. Tunnelling between modes gives 56% of it, or 0.56 W/(m K), which is left out of the shares of the heat above. Our own correction for the longest sound waves, which phono3py's mesh samples poorly, gives 7% of the conductivity. In grains of 100 nm, whose walls scatter every phonon, it is 0.99 W/(m K), or 98% as much. That includes 0.56 W/(m K) of tunnelling, which was calculated again with the walls' scattering added to the modes' widths. Of the heat in those grains, tunnelling aside, half is carried below 66 cm⁻¹ and nine tenths below 610, and the lowest three branches carry 67%. With tunnelling, the conductivity within such a grain is 1.07 W/(m K) along a, 0.85 along b and 1.02 along c. Tunnelling isn't calculated again for the mean values without four-phonon scattering and with one isotope of each element, but is held at 0.56 W/(m K).", "By the fitted force constants, the lowest optical mode at Γ is 82 cm⁻¹, with 74% of its kinetic energy on Co, 16% on O and 10% on Ca; and the lowest mode of the waves that double the cell, at q = (1/2, 1/2, 0), is 66 cm⁻¹, with 32% of its kinetic energy on Ir, 29% on Co, 21% on O and 17% on Ca. A mode can be low because its atoms are heavy, so these shares needn't show which atom is held most loosely.", "At 600 K its phonons are strongly damped. Heat then also shifts their frequencies, which is left out, and can change the value by a third or more.", "A separate calculation of its harmonic spectrum, by frozen waves, found no imaginary mode at its own wavevectors.", "The remaining notes are on the crystal's structure and ground state.", "The crystal's relaxation began in space group R-3c with 22 atoms in the primitive cell, and didn't keep that symmetry.", "The magnetic order is undecided, since the lowest states are too close to rank with confidence.", "The gap depends on the order: in r²SCAN+U and on the same k-points, another state, with a net moment of 4.0 μB per formula unit, has a gap that is 0.07 eV narrower.", "The ground state's band edges weren't searched for again with spin–orbit coupling, so its gap with that may be too wide.", "The crystal has moments on Ir, which has no U, and in our tests on such compounds the gap in r²SCAN+U was typically a third of HSE06's."]}, "run_times": {"this_property": ["Drawing of randomly displaced supercells: 4 s on 4 vCPUs (AMD EPYC).", "r²SCAN+U single point, 25 runs (spin-polarised): from 12 min (176 atoms, 16 k-points) to 40 min (220 atoms, 32 k-points) on 32 vCPUs, summing to 8.8 h.", "r²SCAN+U single point, 15 runs (spin-polarised): from 10 min (132 atoms, 16 k-points) to 38 min (132 atoms, 18 k-points) on 16 vCPUs (AMD EPYC), summing to 4.3 h.", "PBEsol+U single point, 3 runs (44 atoms, spin-polarised): from 21 s (24 k-points) to 68 s (96 k-points) on 16 vCPUs (AMD EPYC), summing to 1.9 min.", "PBEsol+U search for the lowest filling of the orbitals (44 atoms, 6 k-points, spin-polarised, light settings): 6.4 min on 4 vCPUs (AMD EPYC).", "PBEsol+U relaxation, 2 runs (44 atoms, spin-polarised): 58 s (72 k-points, 2 steps) and 94 s (40 k-points, 10 steps) on 16 vCPUs (AMD EPYC).", "PBEsol+U single point with band energies, 2 runs (44 atoms, 72 k-points, spin-polarised): 86 s (bands at 54 k-points) and 2.2 min (bands at 156 k-points) on 16 vCPUs (AMD EPYC).", "PBEsol+U DFPT permittivity and Born charges with their ground state (44 atoms, 72 k-points, 288-point k-mesh for the field's response in a reduced basis, spin-polarised): 21 min on 32 vCPUs (AMD EPYC).", "phono3py and FourPhonon, phonon Boltzmann transport with three-phonon scattering and randomly sampled four-phonon processes, after a fit of force constants to given forces (22 atoms, 250 three-phonon q-points): 5.2 min on 16 vCPUs (Intel Xeon).", "Together these used 365 vCPU-hours."]}}